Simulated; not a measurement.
{"formula": "Tl2PbBr4", "space_group": "Pbam", "property": "spin–orbit splittings at the band edges", "method": {"name": "r²SCAN with spin–orbit coupling", "program": "dft", "known_error": "In our tests on 11 semiconductors with no atom heavier than tellurium, r²SCAN's split-off energies were typically 5% under the measured ones (in Carrier and Wei, arXiv:cond-mat/0403409), while its gaps are usually too narrow, and its spin splittings have had only one test against measurement (Sakano et al., arXiv:1205.3005)."}, "notes": ["The bands, and so the gap, were made self-consistent with spin–orbit coupling, with no atom moved.", "The crystal has an inversion, which with time reversal keeps every level twofold, so no band's spins are split.", "The ground state's gap with the coupling is from another run, whose band edges were sought in another way.", "Coordinates of k are in the reciprocal axes of the conventional cell.", "The remaining notes are on the crystal's structure and ground state.", "Without spin–orbit coupling, the gap in r²SCAN+rVV10 of a halide of Tl or Pb is typically about 10% too narrow.", "With spin–orbit coupling a gap in r²SCAN+rVV10 is usually too narrow, so it needn't be nearer the real one than the gap without."], "structure": {"cell": {"a": 8.361, "b": 13.059, "c": 4.563}, "sites": [["Tl", "4g", 0.089, 0.3193, 0], ["Pb", "2b", 0, 0, 0.5], ["Br", "4g", 0.2265, 0.0582, 0], ["Br", "4h", 0.1349, 0.7878, 0.5]], "relaxed_in": "r²SCAN+rVV10", "starting_structure": "a guess, made by putting other elements into another crystal's structure, and relaxing or resizing it with learned potentials"}, "values": {"r²SCAN_gap_without_the_coupling_eV": 2.93, "r²SCAN_gap_with_the_coupling_eV": 2.51, "valence_top_at": "Γ", "conduction_bottom_at": "zone-boundary point k = (0.5, 0.5, 0)", "valence_spin_splitting_meV": 0, "valence_spin_splitting_coefficient_α_eV_Å": 0, "conduction_spin_splitting_meV": 0, "conduction_spin_splitting_coefficient_α_eV_Å": 0}, "ground_state": {"method": "r²SCAN+rVV10", "program": "dft", "energy_above_hull_meV_per_atom": 27, "magnetic_order": "none"}, "notes_on_the_results": {"notes": ["Without the coupling, neither edge is a threefold level that lies clear of the other bands, so no split-off energy is given."]}, "run_times": {"this_property": ["r²SCAN single point, 2 runs (14 atoms): 15 s (24 k-points) and 43 s (72 k-points) on 4 vCPUs (Intel Xeon).", "r²SCAN single point with band energies (14 atoms, 24 k-points, bands at 55 k-points): 10 s on 16 vCPUs (Intel Xeon).", "r²SCAN single point with band energies, 2 runs (14 atoms, 24 k-points): 19 s (bands at 6 k-points) and 53 s (bands at 22 k-points) on 4 vCPUs (Intel Xeon).", "r²SCAN+SOC single point with band energies (14 atoms, 24 k-points, with a search for the band edges over many further k-points): 18 s on 16 vCPUs (Intel Xeon).", "Together these used 16 vCPU-minutes."]}}